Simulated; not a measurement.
{"formula": "Sr2GaGe", "space_group": "P2_1/m", "property": "electric field gradients and quadrupole couplings", "method": {"name": "r²SCAN", "program": "dft", "known_error": "In our tests on 74 crystals, 83 quadrupole couplings of various elements lay typically 10% from the measured ones, and within 25% four times in five, though small ones can be far off."}, "notes": ["The gradients are for atoms at rest. Vzz is the tensor's principal value of largest size. A coupling is the size of eQVzz/h, for the isotope's tabulated quadrupole moment Q (Stone, IAEA, INDC(NDS)-0833, 2021). A site's number counts its element's sites in the structure's order."], "caution": "Some of these results are doubtful; see the notes after them.", "structure": {"cell": {"a": 6.348, "b": 4.274, "c": 9.238, "beta": 107.62}, "sites": [["Sr", "2e", 0.2062, 0.25, 0.4289], ["Sr", "2e", 0.7119, 0.25, 0.9319], ["Ga", "2e", 0.65, 0.25, 0.2824], ["Ge", "2e", 0.1532, 0.25, 0.783]], "relaxed_in": "r²SCAN", "starting_structure": "a calculated one from the Alexandria database"}, "values": {"sites": {"Sr1": {"Vzz_1e21_V_per_m2": -0.93, "asymmetry": 0.82, "isotope": "87Sr", "quadrupole_coupling_size_MHz": 6.86, "highest_NQR_line_MHz": 1.08}, "Sr2": {"Vzz_1e21_V_per_m2": -1.43, "asymmetry": 0.49, "isotope": "87Sr", "quadrupole_coupling_size_MHz": 10.5, "highest_NQR_line_MHz": 1.72}, "Ga": {"Vzz_1e21_V_per_m2": 2.59, "asymmetry": 0.23, "Vzz_axis": "along b", "isotope": "69Ga", "quadrupole_coupling_size_MHz": 10.7, "highest_NQR_line_MHz": 5.4}, "Ge": {"Vzz_1e21_V_per_m2": 2.83, "asymmetry": 0.49, "isotope": "73Ge", "quadrupole_coupling_size_MHz": 13.4, "highest_NQR_line_MHz": 2.19}}}, "ground_state": {"method": "r²SCAN", "program": "dft", "energy_above_hull_meV_per_atom": 26, "magnetic_order": "none"}, "notes_on_the_results": {"notes": ["By Löwdin's projections, Ga's p orbital along the axis of Vzz holds 0.65 electrons, and the two across it 0.85 each on average. These counts move charge from anions to cations, so they compare only between sites with like neighbours, and to about 0.03 electron. In our tests an imbalance of under 0.2 electron followed the gradient poorly.", "At Sr1, Sr2 and Ge, a coarser mesh of k-points may change the gradient by up to a quarter, or by 0.04 × 10²¹ V/m² where it is small.", "Where the asymmetry is near 1, Vzz's sign and axis say little.", "The remaining notes are on the crystal's structure and ground state.", "Another structure of this formula, one built by analogy with a form of Sr₂GaSi, in space group Amm2, lies 11 meV per atom below the crystal."]}, "run_times": {"this_property": ["r²SCAN single point with electric field gradients, 2 runs (8 atoms): 17 s (864 k-points) and 25 s (1,680 k-points) on 16 vCPUs.", "r²SCAN single point (8 atoms, 378 k-points): 15 s on 16 vCPUs (Intel Xeon).", "Together these used 15 vCPU-minutes."]}}